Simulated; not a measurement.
{"formula": "Cu2HgSiTe3Se", "space_group": "Cm", "property": "point defect", "of": {"defect": "Hg vacancy"}, "method": {"name": "r²SCAN+rVV10 supercell at one k-point, searched from several starting structures in PBEsol, corrected for its size, and set against HSE06's band edges", "program": "VASP 6.6.1, with our DFT code for the band edges and the permittivity, and pydefect 0.10.1 for the correction", "known_error": "This sort of defect wasn't checked systematically, but donors' levels deeper than 0.1 eV were 0.4 eV from measured ones on average, and anion vacancies' 0.6 eV; formation energies were 0.5 eV off for Schottky and Frenkel pairs, nearly all in halides, and a like calculation of neutral oxygen vacancies was 0.8 eV off."}, "notes": ["At a charge of 0 or above, the vacancy's holes can bond the anions around it in many ways. So further starting structures brought those anions together, or moved one towards the empty site. The most promising new structures, if any, were also relaxed in r²SCAN+rVV10, and count where it finds them clearly lower. A still lower one isn't ruled out.", "The remaining notes are on the crystal's structure and ground state.", "r²SCAN+rVV10 puts Cu's and Ag's filled d levels too high, so such a compound's gap is typically 0.6 to 1.1 eV too narrow, and can close.", "With spin–orbit coupling a gap in r²SCAN+rVV10 is usually too narrow, so it needn't be nearer the real one than the gap without."], "caution": "Some of these results are doubtful; see the notes after them.", "structure": {"cell": {"a": 8.51, "b": 8.543, "c": 7.121, "beta": 126.05}, "sites": [["Cu", "4b", 0, 0.2365, 0], ["Hg", "2a", 0.5011, 0, 0.4891], ["Si", "2a", 0.0069, 0, 0.4757], ["Te", "2a", 0.6368, 0, 0.2091], ["Te", "4b", 0.1328, 0.2275, 0.7585], ["Se", "2a", 0.0989, 0, 0.2275]], "relaxed_in": "r²SCAN+rVV10", "starting_structure": "a calculated one from the Open Quantum Materials Database"}, "values": {"host_band_gap_eV": 0.7, "stable_charges": [0, -1, -2], "transition_levels": [{"charges": "0/-1", "above_valence_band_eV": 0.02, "below_conduction_band_eV": 0.68, "kind": "shallow acceptor"}, {"charges": "-1/-2", "above_valence_band_eV": 0.08, "below_conduction_band_eV": 0.62, "kind": "shallow acceptor"}], "formation_energy_with_fermi_level_at_valence_band_top_eV": {"0": 1.28, "-1": 1.3, "-2": 1.39}, "formation_energy_with_fermi_level_in_mid_gap_eV": 0.68, "growth_for_these_energies": {"favours_the_defect": "most", "chemical_potentials_from_elements_at_0_K_eV": {"Hg": -0.19}, "in_equilibrium_with": ["the phases into which the crystal would decompose, in its place", "solid Cu₄Si from our own calculations", "solid Cu₇Te₄ from OQMD", "solid HgTe from the Materials Project", "solid Cu₃SiTe₄ from Alexandria"]}}, "ground_state": {"method": "r²SCAN+rVV10", "program": "our DFT code", "energy_above_hull_meV_per_atom": 23, "magnetic_order": "none"}, "notes_on_the_results": {"notes": ["Charges from +2 to −2 were calculated, in a supercell of 48 atoms whose images lie 11.1 Å apart. There, at one mean-value k-point, away from Γ, VASP relaxed 18 defect structures with PBEsol, and then, with r²SCAN+rVV10, the best at each charge that the defect held. A relaxation stops, often at its first step in the second functional, once it is predicted to gain under 4 meV more in the first or 8 meV in the second, and that gain is counted. One that runs out of steps may have up to 50 meV left. The size correction (after Kumagai and Oba) uses a static permittivity of 12.6 to 16.6 by axis, from our DFT code's perturbation theory with r²SCAN. That functional gives this crystal a direct gap of only 0.27 eV, so the permittivity is a rough one, from a coarse k-mesh that avoids the points of high symmetry.", "Aligned by the mean electrostatic potential, HSE06's valence-band top lies 0.43 eV below r²SCAN+rVV10's, and its conduction-band bottom 0.14 eV above r²SCAN+rVV10's, whose gap is 0.14 eV with the supercell's settings. Spin–orbit coupling is left out, and may narrow that gap by up to a few tenths of an eV. Unless it is said below, a deep level stays put while those edges move, so its depth changes by that edge's shift.", "The level (0/−1) is shallow: no deeper state of its hole was found by a search that began in PBEsol, and a hydrogen-like model with a calculated band mass of 0.34 free-electron masses binds it by roughly 0.021 eV. The level (−1/−2) is shallow: no deeper state of its hole was found by a search that began in PBEsol, and a hydrogen-like model with a calculated band mass of 0.34 free-electron masses binds it by roughly 0.084 eV.", "At a charge of −2, its nearest Se (at first 2.77 Å away) moves about 0.1 Å inwards, and its 3 nearest Te (at first 2.80 to 2.83 Å away) move about 0.3 Å inwards.", "These energies put the crystal 23 meV per atom above its competing phases of other formulas, which is within the functional's error, so it is taken as level with them, which narrows the chemical potentials' range or fixes them.", "With the Fermi level less than 0.01 eV below the conduction-band bottom its energy is below zero, so it would form until it had pushed the Fermi level back."]}, "run_times": {"this_property": ["Our DFT code, r²SCAN single point, 2 runs (8 atoms): 12 s (48 k-points) and 28 s (200 k-points) on 4 vCPUs (AMD EPYC).", "Our DFT code, r²SCAN single point with band energies (8 atoms, 5×5×5 k-mesh, bands at 172 k-points): 15 s on 16 vCPUs (AMD EPYC).", "Our DFT code, r²SCAN single point with band energies, 3 runs (8 atoms): from 11 s (100 k-points, bands at 4 k-points) to 20 s (5×5×5 k-mesh, bands at 5 k-points) on 4 vCPUs, summing to 51 s.", "Our DFT code, HSE06 single point with band energies, 2 runs (8 atoms, 75 k-points): 2.1 min (bands at 2 k-points) and 2.1 min (bands at 5 k-points) on 16 vCPUs (AMD EPYC).", "Our DFT code, HSE06 single point (8 atoms, 75 k-points): 81 s on 16 vCPUs (AMD EPYC).", "Our DFT code, r²SCAN DFPT permittivity and Born charges with their ground state (8 atoms, 45 k-points): 13 min on 4 vCPUs (Intel Xeon 6975P-C).", "Our DFT code, r²SCAN DFPT Γ-point phonons with their ground state (8 atoms, 45 k-points): 39 min on 4 vCPUs (AMD EPYC 9R45).", "pydefect, finite-size charge corrections, 11 runs: 2 to 3 s each on 4 vCPUs (AMD EPYC), summing to 31 s.", "Its runs, timed or not, include those on the perfect crystal, and any on an element, but not those behind its hull of competing phases."]}}